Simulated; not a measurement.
{"formula": "SrMg8Rh4", "space_group": "I4/mmm", "property": "Bader charges", "method": {"name": "r²SCAN, with Bader's analysis of the density", "program": "our DFT code", "known_error": "In our tests on over 100 crystals, our DFT code's and VASP's mean charges of an element differed by 0.01 e in the median, and by about 0.3 e at most, in perchlorates, where our DFT code's match a calculation with all the electrons."}, "notes": ["A Bader charge is not an oxidation state: in a salt it's usually smaller, and in an alloy it also counts how the atoms share the space.", "Our own script averages the atoms' charges, and gives any maximum of the density on a bond between two like atoms of a non-metal or metalloid to those atoms.", "Electrons between the atoms, as in an electride, count as an atom's unless the density has a maximum there."], "values": {"mean_charges_e": {"Sr": 1.24, "Mg": 1.36, "Rh": -3.04}, "mean_basin_volumes_Å3": {"Sr": 19.4, "Mg": 8.2, "Rh": 40.1}}, "structure": {"cell": {"a": 9.204, "c": 5.784}, "sites": [["Sr", "2a", 0, 0, 0], ["Mg", "8i", 0.3316, 0, 0], ["Mg", "8j", 0.2719, 0.5, 0], ["Rh", "8f", 0.25, 0.25, 0.25]], "relaxed_in": "r²SCAN", "starting_structure": "a calculated one from the Alexandria database"}, "ground_state": {"method": "r²SCAN", "program": "our DFT code", "energy_above_hull_meV_per_atom": 63, "magnetic_order": "none"}, "run_times": {"this_property": ["Our DFT code, r²SCAN single point with Bader charges (13 atoms, 360 k-points): 36 s on 4 vCPUs (AMD EPYC)."]}}